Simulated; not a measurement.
{"formula": "HfTiCAs", "space_group": "P-6m2", "property": "relaxed structure and formation energy", "method": {"name": "r²SCAN", "program": "dft", "known_error": "On compounds other than oxides and halides in our tests, it missed measured formation enthalpies by 0.06 eV per atom and volumes by 1.6% on average. Its competing phases and elements may have used any of our builds. Put on one zero, their energies agreed within 0.13 meV per atom in nine of ten, but about one magnetic run in fifty ended in another state."}, "notes": ["A learned potential took the relaxation's first steps, and DFT finished it. No distortion of lower symmetry was looked for, except any that an order of spins or orbitals brings, so the crystal may be unstable against one.", "The values with spin–orbit coupling rest on a further run, with no atom moved. All the others leave it out.", "The hull is built from a list of measured and predicted phases of these elements, in the same method. Most of those were relaxed by a learned potential and then loosely by DFT, which in a few left the potential's cell as it was.", "In our tests the cohesive energies of 22 transition metals missed by 0.4 eV per atom on average, and a compound carries its elements' errors in proportion.", "The states at the Fermi level are averaged over about 0.1 eV.", "A label such as As1 counts that element's sites, in the structure's order.", "Our list of phases has no other structure of this formula, so none was compared."], "structure": {"cell": {"a": 3.345, "c": 12.053}, "sites": [["Hf", "2g", 0, 0, 0.3417], ["Ti", "2h", "1/3", "2/3", 0.1452], ["C", "2i", "2/3", "1/3", 0.24], ["As", "1a", 0, 0, 0], ["As", "1d", "1/3", "2/3", 0.5]], "relaxed_in": "r²SCAN", "before_relaxation": {"source": "a calculated one from the Open Quantum Materials Database", "space_group": "P-6m2", "cell": {"a": 3.315, "c": 12.305}, "sites": [["Hf", "2g", 0, 0, 0.3392], ["Ti", "2h", "1/3", "2/3", 0.1472], ["C", "2i", "2/3", "1/3", 0.239], ["As", "1a", 0, 0, 0], ["As", "1d", "1/3", "2/3", 0.5]]}}, "values": {"formation_energy_eV_per_atom": -1.027, "energy_above_hull_meV_per_atom": 48, "cohesive_energy_eV_per_atom": 6.41, "band_gap_eV": 0.0, "states_at_fermi_level_per_eV_per_atom": 0.63, "unenhanced_sommerfeld_coefficient_mJ_per_K2_per_mol_of_atoms": 1.48, "density_g_per_cm3": 8.91, "volume_Å3_per_atom": 14.6, "magnetic_order": "none", "formation_energy_with_spin_orbit_eV_per_atom": -1.028, "band_gap_with_spin_orbit_eV": 0.0, "states_at_fermi_level_with_spin_orbit_per_eV_per_atom": 0.62, "dimensions_of_bonding": 3, "is_polar": false, "nearest_neighbours_Å": {"Ti–C": 2.24, "Hf–C": 2.29, "Ti–As": 2.61, "Hf–As": 2.71}, "neighbours": {"Hf": "3 C at 2.29 Å, 3 As at 2.71 Å, 3 Ti at 3.06 Å and 6 Hf at 3.34 Å [HfC₃As₃ octahedron, angles 76 to 94°]", "Ti": "3 C at 2.24 Å, 3 As at 2.61 Å, 3 Hf at 3.06 Å and 6 Ti at 3.34 Å [TiC₃As₃ octahedron, angles 80 to 96°]", "C": "3 Ti at 2.24 Å and 3 Hf at 2.29 Å", "As1": "6 Ti at 2.61 Å", "As2": "6 Hf at 2.71 Å"}, "lowest_mixture_of_other_formulas": [{"formula": "Hf3C2As", "space_group": "P6_3/mmc", "share_of_atoms": 0.5, "formation_energy_eV_per_atom": -1.114, "structure_is_from": "OQMD"}, {"formula": "TiAs", "space_group": "P6_3/mmc", "share_of_atoms": 0.25, "formation_energy_eV_per_atom": -1.06, "structure_is_from": "the Materials Project"}, {"formula": "Ti3C2As", "space_group": "P6_3/mmc", "share_of_atoms": 0.25, "formation_energy_eV_per_atom": -1.012, "structure_is_from": "OQMD"}], "energy_above_that_mixture_meV_per_atom": 48}, "notes_on_the_results": {"notes": ["Through its 3 C and 3 As, Hf shares a face with 1 Hf, edges with 6 Hf and 3 Ti, and corners with 6 Hf (Hf–As–Hf 138°) and 3 Ti. Through its 3 C and 3 As, Ti shares a face with 1 Ti, edges with 3 Hf and 6 Ti, and corners with 3 Hf and 6 Ti (Ti–As–Ti 137°).", "The formation energy is relative to hcp Hf, ω-Ti (lower in r²SCAN than its usual form), graphite and black As (not its usual form).", "No lower state came from starting with parallel or opposed spins."]}, "run_times": {"relaxation_and_ground_state": ["The learned potential PET-MAD, first guess at the structure, which DFT may not use (8 atoms): 13 s on 4 vCPUs (AMD EPYC).", "r²SCAN single point, 11 runs: from 15 s (8 atoms, 363 k-points, light settings) to 66 s (16 atoms, 242 k-points, spin-polarised, light settings) on 4 vCPUs (Intel Xeon), summing to 4.6 min.", "r²SCAN single point, 2 runs (16 atoms, spin-polarised, light settings): 24 s (162 k-points) and 49 s (288 k-points) on 16 vCPUs (Intel Xeon).", "r²SCAN relaxation (8 atoms, 363 k-points, 6 steps): 27 s on 4 vCPUs (Intel Xeon).", "r²SCAN relaxation (8 atoms, 900 k-points, 5 steps): 20 s on 16 vCPUs (Intel Xeon).", "r²SCAN single point with band energies (8 atoms, 576 k-points, bands at 184 k-points): 34 s on 4 vCPUs (Intel Xeon).", "r²SCAN single point with density of states (8 atoms, 243 k-points, 1,944-point k-mesh for the density of states): 33 s on 4 vCPUs (Intel Xeon).", "r²SCAN+SOC single point with density of states (8 atoms, 243 k-points, 1,944-point k-mesh for the density of states): 25 s on 16 vCPUs (Intel Xeon).", "Together these used 57 vCPU-minutes."]}}